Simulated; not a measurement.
{"formula": "Ho3Al2", "space_group": "P4_2/mnm", "property": "surface energy and work function", "of": {"face": "(1 0 0)", "terminations": ["2 Al, with Ho at 0.27 Å beneath it as cut", "2 Ho, with 2 Al at 0.97 Å beneath it as cut"]}, "method": {"name": "r²SCAN on a slab", "program": "our DFT code", "known_error": "In our r²SCAN tests on four faces of Fe and Ni, work functions were 0.25 to 1.0 eV too low, and Fe's mean surface energy matched measurement; other magnets' are untested."}, "notes": ["The slab was started in the crystal's magnetic order, and no other was tried at the face.", "The surface stress is rough: in our test on one face of a metal, it went from 0.8 to 1.9 N/m with the mesh and the thickness.", "The cut breaks 19.4 Ho–Al (3.09 to 3.29 Å), 14.6 Ho–Ho (3.49 to 3.64 Å) and 3.2 Al–Al (2.74 Å) bonds per nm², for the two new faces together.", "The slab's two sides differ, so its energy and stress are their means, and any pair of numbers is in the order of the terminations.", "The slab is bare and stoichiometric. A learned potential (PET-OMat) chose its cut and starting positions, from which r²SCAN relaxed it, with its middle held. A reconstruction may have been missed, and no other thickness was tried.", "The remaining notes are on the crystal's structure and ground state.", "Ho is calculated as trivalent, with its 4f electrons held in the core, so their moment and levels are left out. Its PAW file is pslibrary's, regenerated with an added f projector that was set by agreement with VASP."], "caution": "The crystal's structure or ground state is in some doubt; see the notes after the results.", "values": {"mean_surface_energy_J_per_m2": 1.23, "work_function_eV": [3.46, 3.19], "mean_tensile_surface_stress_averaged_over_directions_N_per_m": 0.7, "outer_atoms_move_out_from_slab_middle_A": [{"Al": -0.21}, {"Ho": -0.25}]}, "structure": {"cell": {"a": 8.17, "c": 7.557}, "sites": [["Ho", "4d", 0, 0.5, 0.25], ["Ho", "4f", 0.1511, 0.1511, 0], ["Ho", "4g", 0.2979, 0.7021, 0], ["Al", "8j", 0.3815, 0.3815, 0.1958]], "relaxed_in": "r²SCAN", "starting_structure": "a calculated one from the Materials Project", "slab": {"atoms": 40, "thickness_A": 16.3, "surface_cell": {"a": 7.56, "b": 8.17, "gamma": 90.0}}}, "ground_state": {"method": "r²SCAN", "program": "our DFT code", "energy_above_hull_meV_per_atom": 14, "magnetic_order_without_4f_moments": "antiferromagnetic"}, "notes_on_the_results": {"notes": ["Another cut of this face gives 1.24 J/m².", "The remaining notes are on the crystal's structure and ground state.", "Only some starts reach its moments, and DFT often gives such a metal moments that the real one lacks, so this one's may not be real. In the real crystal, ordered 4f spins can induce such weak moments, and set their order."]}, "run_times": {"this_property": ["The learned potential PET-OMat, first guess at the structure, which DFT may not use (20 atoms): 15 s on 4 vCPUs (AMD EPYC).", "The learned potential PET-OMat, screening and relaxations of candidate slabs, 4 runs: from 69 s (at most 179 atoms, 1 face) to 4.3 min (at most 96 atoms, 13 faces) on 16 vCPUs (AMD EPYC), summing to 8.1 min.", "Our DFT code, r²SCAN relaxation in a fixed cell, 4 runs (spin-polarised, cell with vacuum): from 4.0 min (40 atoms, 25 k-points, 6 steps) to 15 min (80 atoms, 15 k-points, 5 steps) on 16 vCPUs (AMD EPYC), summing to 33 min.", "Our DFT code, r²SCAN single point, 8 runs (spin-polarised): from 2.6 min (20 atoms, 441 k-points) to 25 min (80 atoms, 32 k-points, cell with vacuum) on 16 vCPUs (AMD EPYC), summing to 73 min.", "Together these used 30 vCPU-hours.", "These runs were for 4 cuts of its faces together."]}}